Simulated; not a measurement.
{"formula": "La3YS6", "space_group": "R-3", "property": "electric field gradients and quadrupole couplings", "method": {"name": "r²SCAN+rVV10", "program": "dft", "known_error": "In our tests on 74 crystals, 83 quadrupole couplings of various elements lay typically 10% from the measured ones, and within 25% four times in five, though small ones can be far off."}, "notes": ["The gradients are for atoms at rest. Vzz is the tensor's principal value of largest size. A coupling is the size of eQVzz/h, for the isotope's tabulated quadrupole moment Q (Stone, IAEA, INDC(NDS)-0833, 2021). A site's number counts its element's sites in the structure's order.", "The remaining notes are on the crystal's structure and ground state.", "The gap in r²SCAN+rVV10 is typically 20 to 30% too narrow, by our tests."], "caution": "Some of these results are doubtful; see the notes after them.", "structure": {"cell": {"a": 11.959, "c": 13.935}, "sites": [["La", "18f", 0.0475, 0.2698, 0.2012], ["Y", "3a", 0, 0, 0], ["Y", "3b", 0, 0, 0.5], ["S", "18f", 0.0242, 0.2083, 0.4003], ["S", "18f", 0.0308, 0.1909, 0.8807]], "relaxed_in": "r²SCAN+rVV10", "starting_structure": "a calculated one from the Alexandria database"}, "values": {"sites": {"La": {"Vzz_1e21_V_per_m2": -8.2, "asymmetry": 0.3, "Vzz_axis": "at right angles to c", "isotope": "139La", "quadrupole_coupling_size_MHz": 40.9, "highest_NQR_line_MHz": 8.67}, "Y1": {"Vzz_1e21_V_per_m2": -1.76, "asymmetry": 0.0}, "Y2": {"Vzz_1e21_V_per_m2": 3.68, "asymmetry": 0.0}, "S1": {"Vzz_1e21_V_per_m2": 0.34, "asymmetry": 0.47, "isotope": "33S", "quadrupole_coupling_size_MHz": 0.572, "highest_NQR_line_MHz": 0.296}, "S2": {"Vzz_1e21_V_per_m2": 0.88, "asymmetry": 0.97, "isotope": "33S", "quadrupole_coupling_size_MHz": 1.47, "highest_NQR_line_MHz": 0.842}}}, "ground_state": {"method": "r²SCAN+rVV10", "program": "dft", "energy_above_hull_meV_per_atom": 64, "magnetic_order": "none"}, "notes_on_the_results": {"notes": ["Where the asymmetry is near 1, Vzz's sign and axis say little."]}, "run_times": {"this_property": ["r²SCAN+rVV10 single point with electric field gradients (20 atoms, 81 k-points): 11 s on 16 vCPUs (AMD EPYC)."]}}